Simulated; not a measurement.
{"formula": "RbAsF4", "space_group": "P2_1", "property": "effective masses", "method": {"name": "r²SCAN without spin–orbit coupling or phonons, as the bare bands' conductivity masses, averaged over each edge's carriers at 300 K", "program": "The DFT code and BoltzTraP2 26.3.1", "known_error": "We have no test on bands as narrow as its holes', whose masses depend strongly on the functional, and whose real carriers often hop as small polarons, while in our tests the electrons' masses of 12 semiconductors were 8% off HSE06's."}, "notes": ["A carrier's mass is the harmonic mean over directions.", "The distance to the next band is the least at one k-point, among the states within 0.1 eV of the edge.", "Values are capped at 50 mₑ. A heavier mass is only rough, and the interpolation's noise can make it far too light.", "Coordinates of k are in the reciprocal axes of the conventional cell.", "The remaining notes are on the crystal's structure and ground state.", "The gap of a halide in r²SCAN is typically 25 to 35% too narrow, by our tests."], "values": {"electron_mass_mₑ": 1.8, "electron_masses_by_direction_mₑ": {"along b": 0.67, "at 6° from a": 7.7, "at 6° from the normal to the ab plane": 12}, "electron_density_of_states_mass_mₑ": 4.8, "effective_density_of_conduction_states_at_300_K_per_cm3": 2.6e+20, "conduction_bottom_at": "near k = (0, 0.39, 0.5)", "distance_to_the_next_conduction_band_eV": 0.1, "hole_mass_mₑ": 15, "hole_masses_by_direction_mₑ": {"along b": 7.6, "at 5° from the normal to the ab plane": 19, "at 5° from a": "over 50"}, "hole_density_of_states_mass_mₑ": 26, "effective_density_of_valence_states_at_300_K_per_cm3": 3.2e+21, "valence_top_at": "near k = (0.11, 0.25, −0.07)", "distance_to_the_next_valence_band_eV": 0.0}, "structure": {"cell": {"a": 6.195, "b": 4.695, "c": 8.106, "beta": 111.36}, "sites": [["Rb", "2a", 0.0983, 0, 0.2837], ["As", "2a", 0.4526, 0.007, 0.8067], ["F", "2a", 0.1327, 0.9969, 0.6534], ["F", "2a", 0.2177, 0.4707, 0.0864], ["F", "2a", 0.4478, 0.6343, 0.7717], ["F", "2a", 0.493, 0.5928, 0.3853]], "relaxed_in": "r²SCAN", "starting_structure": "a calculated one from the Alexandria database"}, "ground_state": {"method": "r²SCAN", "program": "dft", "energy_above_hull_meV_per_atom": 0, "magnetic_order": "none"}, "notes_on_the_results": {"notes": ["Holes, whose edge lies at a point near k = (0.11, 0.25, −0.07): 7.57 mₑ along b, 19.3 at 5° from the normal to the ab plane and 93 at 5° from a, with a harmonic mean of 15.4. Their density-of-states mass, with all bands and valleys, is 25.5 mₑ. At the edge's own wavevector, the next band lies 0.38 eV lower. Among the states within 0.1 eV of the edge, that vertical distance falls to zero."]}, "run_times": {"this_property": ["r²SCAN single point with band energies, 2 runs (12 atoms, 40 k-points): 15 s (bands at 2 k-points) and 46 s (bands at 74 k-points) on 4 vCPUs (Intel Xeon).", "r²SCAN single point with band energies, 4 runs (12 atoms, 40 k-points): from 10 s (bands at 289 k-points) to 18 s (bands at 320 k-points) on 16 vCPUs, summing to 53 s.", "BoltzTraP2, band interpolation and Boltzmann transport (12 atoms, 4 bands, 574 irreducible k-points): 6 s on 4 vCPUs (Intel Xeon).", "Together these used 19 vCPU-minutes."]}}